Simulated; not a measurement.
{"formula": "CoPt3O6", "space_group": "Cmmm", "property": "electronic permittivity and Born charges", "method": {"name": "HSE06 perturbation theory, with the ions held, on the structure from r²SCAN+U (U = 2.3 eV on Co), in its magnetic order", "program": "dft", "known_error": "In our tests of HSE06 on 15 magnetic insulators, beside four in which it gave no value or didn't finish, the electronic permittivity was typically 6% from the measured one, and no crystal's mean error was much over 10%, except in two compounds of Eu, whose values were 20 and 51% too high."}, "notes": ["The structure's stability wasn't tested in HSE06.", "The values leave out spin–orbit coupling.", "The remaining notes are on the crystal's structure and ground state.", "In our tests on oxides, the gap in r²SCAN with a U missed measured ones by 0.5 eV on average, and was about as often too wide as too narrow.", "r²SCAN+U can choose the wrong magnetic order, or give one to a crystal that really has none."], "caution": "Some of these results are doubtful; see the notes after them.", "values": {"electronic_permittivity": null, "refractive_index": null, "principal_refractive_indices": null, "birefringence": null, "reflectance_below_the_gap": null, "electronic_polarisability_Å3_per_formula_unit": null, "electronic_permittivity_tensor": null, "born_charges_e": null}, "structure": {"cell": {"a": 7.067, "b": 9.928, "c": 3.187}, "sites": [["Co", "2a", 0, 0, 0], ["Pt", "2b", 0.5, 0, 0], ["Pt", "4f", 0.25, 0.25, 0.5], ["O", "4j", 0, 0.1482, 0.5], ["O", "8p", 0.2133, 0.3725, 0]], "relaxed_in": "r²SCAN+U (U = 2.3 eV on Co)", "starting_structure": "a calculated one from the Materials Project"}, "ground_state": {"method": "r²SCAN+U", "program": "dft", "energy_above_hull_meV_per_atom": 0, "magnetic_order": "antiferromagnetic"}, "notes_on_the_results": {"notes": ["The numbers that follow are only as calculated, and are too unsure to count as results. The response to a field didn't converge with the k-points of our usual mesh, and a run on a finer one gave no result.", "Electronic permittivity ε∞, with the ions held: 7.41 along a, 7.21 along b and 9.39 along c, with a mean of 8.00. Well below the gap and above the vibrations, the mean gives a refractive index of 2.829, and the birefringence is 0.380.", "Born charges in e, as means over directions: Co +2.37 (principal values +1.95, +1.95 and +3.21), Pt1 +0.73 (principal values −1.25, +1.33 and +2.12), Pt2 +3.23 (principal values +0.93, +3.43 and +5.33), O1 −1.71 (principal values −2.88, −1.39 and −0.84), O2 −1.54 (principal values −2.42, −1.68 and −0.52).", "Where the gap without exact exchange is narrow or closed, as it is here, HSE06's electronic permittivity can be far off."]}, "run_times": {"this_property": ["HSE06 single point (20 atoms, 45 k-points, spin-polarised): 3.3 min on 16 vCPUs (AMD EPYC).", "HSE06 DFPT permittivity and Born charges with their ground state (20 atoms, 45 k-points, spin-polarised): 40 min on 32 vCPUs (AMD EPYC).", "PBEsol+U single point, 4 runs (20 atoms, spin-polarised): from 6 s (3×3×3 k-mesh, light settings) to 15 s (48 k-points) on 4 vCPUs (AMD EPYC), summing to 40 s.", "PBEsol+U single point (20 atoms, 192 k-points, spin-polarised): 15 s on 16 vCPUs (AMD EPYC).", "PBEsol+U search for the lowest filling of the orbitals, 2 runs (20 atoms, 16 k-points, spin-polarised, light settings): 7 to 34 s each on 4 vCPUs (AMD EPYC).", "PBEsol+U single point with band energies, 2 runs (20 atoms, 192 k-points, spin-polarised): 14 s (bands at 21 k-points) and 20 s (bands at 103 k-points) on 16 vCPUs (AMD EPYC).", "HSE06 DFPT permittivity and Born charges with their ground state, unfinished (20 atoms, 180 k-points, spin-polarised): 10 h on 32 vCPUs (AMD EPYC).", "Together these used 343 vCPU-hours."]}}